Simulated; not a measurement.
{"formula": "Ta2RuPtSn2", "space_group": "I-42d", "property": "point defect", "of": {"defect": "In on Sn's site"}, "method": {"name": "HSE06 supercell at one k-point, with the atoms held where r²SCAN left them after a search in PBEsol, and corrected for its size", "program": "VASP 6.6.1, with our DFT code for the band gap and the permittivities, and pydefect 0.10.1 for the correction"}, "notes": ["Charges from +1 to −1 were calculated, in a supercell of 60 atoms whose images lie 11.6 Å apart. There, at one mean-value k-point, away from Γ, VASP relaxed eight defect structures with PBEsol, and then, with r²SCAN, the best at each charge that the defect held. A relaxation stops, often at its first step in the second functional, once it is predicted to gain under 4 meV more in the first or 8 meV in the second, and that gain is counted. One that runs out of steps may have up to 50 meV left. The size correction (after Kumagai and Oba) uses a static permittivity of 27 to 28 by axis.", "Only the nearest neighbours are listed, so longer bonds may be left out.", "The remaining notes are on the crystal's structure and ground state.", "In an intermetallic compound, boride, carbide or silicide of a transition metal, the gap in r²SCAN can be too wide as well as too narrow."], "caution": "Some of these results are doubtful; see the notes after them.", "values": {"host_band_gap_eV": 1.44, "stable_charges": [0, -1], "transition_levels": [{"charges": "0/-1", "above_valence_band_eV": null, "below_conduction_band_eV": null}]}, "structure": {"cell": {"a": 6.205, "c": 12.374}, "sites": [["Ta", "8d", 0.2424, 0.25, 0.125], ["Ru", "4a", 0, 0, 0], ["Pt", "4b", 0, 0, 0.5], ["Sn", "8d", 0.7547, 0.25, 0.125]], "relaxed_in": "r²SCAN", "starting_structure": "a calculated one from the Open Quantum Materials Database"}, "ground_state": {"method": "r²SCAN", "program": "our DFT code", "energy_above_hull_meV_per_atom": 0, "magnetic_order": "none"}, "notes_on_the_results": {"notes": ["VASP then ran HSE06 on three of the defect's structures and on the perfect cell, with the atoms held. Those are the states that were stable in r²SCAN or might become so, and the hybrid hasn't tested any other charge. The valence-band top is the perfect cell's highest level, moved by r²SCAN's step from its k-point to the true top, and the gap of 1.4 eV is HSE06's by our DFT code. These values leave out spin–orbit coupling, which narrows the ground state's gap by 0.05 eV.", "A carrier is widely spread in the hybrid. In so small a cell its exchange with itself and the size correction then make its level too deep, so that isn't settled. In our tests such acceptors came out 0.15 to 0.35 eV deeper than measured.", "As the Fermi level rises through the gap, the defect's charge goes from 0 to −1. (0/−1) isn't settled, and came out 0.10 eV above the valence-band top and 1.35 eV below the conduction-band bottom. No positive state was found to be stable in the gap (though the crossing (+1/0) lies only 0.10 eV inside the valence band).", "Counting from the valence-band top, the study from r²SCAN's energies, in the same gap, has (0/−1) shallow, about 0.019 eV from the valence-band top by a hydrogen-like model.", "At a charge of −1, it has 2 Ru at 2.70 Å, 2 Pt at 2.72 Å and 6 Ta at 3.02 to 3.15 Å, where Sn had 2 Ru at 2.67 Å, 2 Pt at 2.70 Å and 6 Ta at 3.03 to 3.18 Å. At a charge of 0, with one unpaired electron and 57% of the atoms' spin on three Ta, one Ru and one In, it has 2 Ru at 2.68 to 2.72 Å, 2 Pt at 2.72 Å and 6 Ta at 3.05 to 3.15 Å, where Sn had 2 Ru at 2.67 Å, 2 Pt at 2.70 Å and 6 Ta at 3.03 to 3.18 Å.", "At a charge of 0 a carrier has a wide orbital, which in so small a cell gains up to 0.11 eV too much by exchange with itself, so it may be bound that much less."], "on_the_method": {"known_error": "Only two deep acceptors' levels were checked, which were 0.06 and 0.13 eV deeper than measured."}}, "run_times": {"this_property": ["Our DFT code, r²SCAN single point (12 atoms, 36 k-points): 12 s on 4 vCPUs (Intel Xeon).", "Our DFT code, HSE06 single point with band energies (12 atoms, 75 k-points, bands at 4 k-points): 81 s on 16 vCPUs (AMD EPYC).", "Our DFT code, r²SCAN single point with band energies (12 atoms, 75 k-points, bands at 4 k-points): 10 s on 4 vCPUs (Intel Xeon).", "Our DFT code, r²SCAN DFPT Γ-point phonons, permittivity and Born charges with their ground state (12 atoms, 5×5×5 k-mesh, further k-points of its own for the field's response): 80 s on 16 vCPUs (AMD EPYC).", "pydefect, finite-size charge corrections, 10 runs: 1 to 2 s each on 4 vCPUs (AMD EPYC), summing to 19 s.", "Its runs, timed or not, include those on the perfect crystal, and the semilocal search for the defect's structures."]}}